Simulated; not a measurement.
{"formula": "CaBiBS4", "space_group": "C2/m", "property": "effective masses", "method": {"name": "r²SCAN+rVV10 without spin–orbit coupling or phonons, as the bare bands' conductivity masses, averaged over each edge's carriers at 300 K", "program": "The DFT code and BoltzTraP2 26.3.1", "known_error": "Without spin–orbit coupling, masses in compounds of Tl, Pb, Bi, Po or At can be far off, and in our tests on two lead chalcogenides were about four times the measured ones or more."}, "notes": ["The layers lie in the ab plane.", "A carrier's mass is the harmonic mean over directions.", "The distance to the next band is the least at one k-point, among the states within 0.1 eV of the edge.", "Spin–orbit coupling on its heavy atoms can change the masses markedly.", "Coordinates of k are in the reciprocal axes of the conventional cell.", "The remaining notes are on the crystal's structure and ground state.", "With spin–orbit coupling a gap in r²SCAN+rVV10 is usually too narrow, so it needn't be nearer the real one than the gap without."], "caution": "The crystal's structure or ground state is in some doubt; see the notes after the results.", "structure": {"cell": {"a": 12.915, "b": 6.147, "c": 8.519, "beta": 107.36}, "sites": [["Ca", "4i", 0.186, 0, 0.1175], ["Bi", "4i", 0.4789, 0, 0.2543], ["B", "4i", 0.1045, 0, 0.6849], ["S", "4i", 0.0121, 0, 0.8088], ["S", "4i", 0.347, 0, 0.9646], ["S", "8j", 0.15, 0.2532, 0.6228]], "relaxed_in": "r²SCAN+rVV10", "starting_structure": "a calculated one from the Open Quantum Materials Database"}, "values": {"electron_mass_mₑ": 0.47, "electron_masses_by_direction_mₑ": {"at 23° from [101]": 0.29, "along b": 0.42, "along [10−1]": 1.9}, "electron_mass_within_layers_mₑ": 0.56, "electron_density_of_states_mass_mₑ": 0.64, "effective_density_of_conduction_states_at_300_K_per_cm3": 1.3e+19, "conduction_bottom_at": "zone-boundary point k = (1, 0, 0)", "distance_to_the_next_conduction_band_eV": 0.57, "hole_mass_mₑ": 0.7, "hole_masses_by_direction_mₑ": {"along b": 0.3, "at 14° from [10−1]": 1.1, "at 11° from [101]": 13}, "hole_mass_within_layers_mₑ": 0.52, "hole_density_of_states_mass_mₑ": 1.7, "effective_density_of_valence_states_at_300_K_per_cm3": 5.6e+19, "valence_top_at": "zone-boundary point k = (1, 0, 0)", "distance_to_the_next_valence_band_eV": 0.23}, "ground_state": {"method": "r²SCAN+rVV10", "program": "dft", "energy_above_hull_meV_per_atom": 57, "magnetic_order": "none"}, "notes_on_the_results": {"notes": ["The remaining notes are on the crystal's structure and ground state.", "Spin–orbit coupling narrows the gap in r²SCAN+rVV10 little, if at all. In our tests on such compounds of Pb, Bi or Po, that gap was typically 20 to 30% narrower than HSE06's, which may itself be too wide."]}, "run_times": {"this_property": ["r²SCAN+rVV10 single point with band energies, 6 runs (14 atoms, 30 k-points): from 8 s (bands at 57 k-points) to 30 s (bands at 266 k-points) on 16 vCPUs (AMD EPYC), summing to 1.8 min.", "r²SCAN+rVV10 single point with band energies (14 atoms, 30 k-points, bands at 1 k-point): 9 s on 4 vCPUs (AMD EPYC).", "BoltzTraP2, band interpolation and Boltzmann transport (14 atoms, 5 bands, 650 irreducible k-points): 31 s on 4 vCPUs (Intel Xeon).", "Together these used 32 vCPU-minutes."]}}